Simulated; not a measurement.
{"series": "Wet etching by water, with 3 further water molecules: MF₂ with two M′H₃ groups, one of which leaves", "what_changes": "the elements M and M′", "about": "These values are gathered from the members' own records, and the series may have further members that aren't given here. A pair of members is compared in the methods that have both. The methods disagree on it if two put it in opposite orders, each by more than any stated margin, and it's otherwise too close to tell if one is within that margin. Signs are counted likewise. A percentage is null where the mean size is within the margin. Agreement between methods doesn't show that they're right.", "quantities": [{"quantity": "the free-energy barrier at 25 °C, in kJ/mol, as the largest rise from the separate reactants, their complex or an intermediate", "methods_and_checks": ["Each cluster is a free molecule, whose name gives the bond that breaks after a dash, or as atoms 1 and 2 of its SMILES, and one step's rate isn't a film's etch rate. The functionals' values are def2-TZVPD single points by PySCF 2.15.1, in SMD water unless another continuum is named, on B3LYP-D4's structures, which a learned potential proposed, and with B3LYP-D4's vibrations. Any CCSD(T) is Psi4 1.11's DLPNO, with MP2's correction to the basis limit and ωB97M-V's solvation. The separate reactants are the cluster alone, and the etchant with its waters, each at 1 mol/L but for water, which is pure. Every method's barrier is along the path whose top is the lowest found by ωB97M-V, though it may start from a minimum beside that path, and every method's highest free energy is on that same path, which needn't be the lowest by the other methods. These calculations missed their check against measurements. ωB97M-V's barriers are 13 kJ/mol (17%) off on average for molecules in water, and order 49 of 53 clearly different pairs rightly, but its differences are about as far off as the measured ones are large. Against films' etch rates it's 27 kJ/mol (30%) off for Si, Ge and their compounds, and 44 (54%) too low for metals' oxides. It orders only 24 of 35 clear pairs of films rightly, and wrongly makes nitride faster than silica in dilute HF, and Ge slower than Si in H₂O₂."], "members": [{"member": "Si(SiH₃)F₂–SiH₃", "note": "Associative.", "ωB97M-V": 79.3, "PBE0-D3(BJ)": 77.0, "r²SCAN-D4": 71.2, "LC-ωPBE-D3(BJ)": 90.7, "CCSD(T)": 96.7, "ωB97M-V in C-PCM": 94.1}, {"member": "Si(GeH₃)F₂–GeH₃", "note": "Associative.", "ωB97M-V": 62.0, "PBE0-D3(BJ)": 61.9, "r²SCAN-D4": 56.5, "LC-ωPBE-D3(BJ)": 77.5, "ωB97M-V in C-PCM": 78.2}, {"member": "Ge(SiH₃)F₂–SiH₃", "note": "Direct.", "ωB97M-V": 161.0, "PBE0-D3(BJ)": 153.2, "r²SCAN-D4": 149.7, "LC-ωPBE-D3(BJ)": 170.6, "ωB97M-V in C-PCM": 172.1}, {"member": "Ge(GeH₃)F₂–GeH₃", "note": "Direct.", "ωB97M-V": 143.7, "PBE0-D3(BJ)": 140.4, "r²SCAN-D4": 133.4, "LC-ωPBE-D3(BJ)": 158.7, "ωB97M-V in C-PCM": 152.3}], "agreement": {"margin": 4.0, "all methods": {"on_each_member's_sign": {"agree": 4, "disagree": 0}, "on_each_pair's_order": {"agree": 6, "disagree": 0}}, "PBE0-D3(BJ) against ωB97M-V": {"on_each_member's_sign": {"agree": 4, "disagree": 0}, "on_each_pair's_order": {"agree": 6, "disagree": 0}, "mean_difference": -3.37, "mean_absolute_difference_as_percent_of_the_mean_size": 3.0, "mean_absolute_difference_in_changes_between_members_as_percent_of_their_mean_size": 6.7}, "r²SCAN-D4 against ωB97M-V": {"on_each_member's_sign": {"agree": 4, "disagree": 0}, "on_each_pair's_order": {"agree": 6, "disagree": 0}, "mean_difference": -8.8, "mean_absolute_difference_as_percent_of_the_mean_size": 7.9, "mean_absolute_difference_in_changes_between_members_as_percent_of_their_mean_size": 5.4}, "LC-ωPBE-D3(BJ) against ωB97M-V": {"on_each_member's_sign": {"agree": 4, "disagree": 0}, "on_each_pair's_order": {"agree": 6, "disagree": 0}, "mean_difference": 12.9, "mean_absolute_difference_as_percent_of_the_mean_size": 11.5, "mean_absolute_difference_in_changes_between_members_as_percent_of_their_mean_size": 5.9}, "ωB97M-V in C-PCM against ωB97M-V": {"on_each_member's_sign": {"agree": 4, "disagree": 0}, "on_each_pair's_order": {"agree": 6, "disagree": 0}, "mean_difference": 12.7, "mean_absolute_difference_as_percent_of_the_mean_size": 11.4, "mean_absolute_difference_in_changes_between_members_as_percent_of_their_mean_size": 7.3}}}, {"quantity": "the path's highest free energy above the separate reactants at 25 °C, in kJ/mol", "methods_and_checks": ["Each cluster is a free molecule, whose name gives the bond that breaks after a dash, or as atoms 1 and 2 of its SMILES, and one step's rate isn't a film's etch rate. The functionals' values are def2-TZVPD single points by PySCF 2.15.1, in SMD water unless another continuum is named, on B3LYP-D4's structures, which a learned potential proposed, and with B3LYP-D4's vibrations. Any CCSD(T) is Psi4 1.11's DLPNO, with MP2's correction to the basis limit and ωB97M-V's solvation. The separate reactants are the cluster alone, and the etchant with its waters, each at 1 mol/L but for water, which is pure. Every method's barrier is along the path whose top is the lowest found by ωB97M-V, though it may start from a minimum beside that path, and every method's highest free energy is on that same path, which needn't be the lowest by the other methods. These calculations missed their check against measurements. ωB97M-V's barriers are 13 kJ/mol (17%) off on average for molecules in water, and order 49 of 53 clearly different pairs rightly, but its differences are about as far off as the measured ones are large. Against films' etch rates it's 27 kJ/mol (30%) off for Si, Ge and their compounds, and 44 (54%) too low for metals' oxides. It orders only 24 of 35 clear pairs of films rightly, and wrongly makes nitride faster than silica in dilute HF, and Ge slower than Si in H₂O₂."], "members": [{"member": "Si(SiH₃)F₂–SiH₃", "ωB97M-V": 79.3, "PBE0-D3(BJ)": 77.0, "r²SCAN-D4": 71.2, "LC-ωPBE-D3(BJ)": 90.7, "CCSD(T)": 96.7, "ωB97M-V in C-PCM": 94.1}, {"member": "Si(GeH₃)F₂–GeH₃", "ωB97M-V": 62.0, "PBE0-D3(BJ)": 61.9, "r²SCAN-D4": 56.5, "LC-ωPBE-D3(BJ)": 77.5, "ωB97M-V in C-PCM": 78.2}, {"member": "Ge(SiH₃)F₂–SiH₃", "ωB97M-V": 161.0, "PBE0-D3(BJ)": 153.2, "r²SCAN-D4": 149.7, "LC-ωPBE-D3(BJ)": 170.6, "ωB97M-V in C-PCM": 172.1}, {"member": "Ge(GeH₃)F₂–GeH₃", "ωB97M-V": 143.7, "PBE0-D3(BJ)": 140.4, "r²SCAN-D4": 133.4, "LC-ωPBE-D3(BJ)": 158.7, "ωB97M-V in C-PCM": 152.3}], "agreement": {"margin": 4.0, "all methods": {"on_each_member's_sign": {"agree": 4, "disagree": 0}, "on_each_pair's_order": {"agree": 6, "disagree": 0}}, "PBE0-D3(BJ) against ωB97M-V": {"on_each_member's_sign": {"agree": 4, "disagree": 0}, "on_each_pair's_order": {"agree": 6, "disagree": 0}, "mean_difference": -3.37, "mean_absolute_difference_as_percent_of_the_mean_size": 3.0, "mean_absolute_difference_in_changes_between_members_as_percent_of_their_mean_size": 6.7}, "r²SCAN-D4 against ωB97M-V": {"on_each_member's_sign": {"agree": 4, "disagree": 0}, "on_each_pair's_order": {"agree": 6, "disagree": 0}, "mean_difference": -8.8, "mean_absolute_difference_as_percent_of_the_mean_size": 7.9, "mean_absolute_difference_in_changes_between_members_as_percent_of_their_mean_size": 5.4}, "LC-ωPBE-D3(BJ) against ωB97M-V": {"on_each_member's_sign": {"agree": 4, "disagree": 0}, "on_each_pair's_order": {"agree": 6, "disagree": 0}, "mean_difference": 12.9, "mean_absolute_difference_as_percent_of_the_mean_size": 11.5, "mean_absolute_difference_in_changes_between_members_as_percent_of_their_mean_size": 5.9}, "ωB97M-V in C-PCM against ωB97M-V": {"on_each_member's_sign": {"agree": 4, "disagree": 0}, "on_each_pair's_order": {"agree": 6, "disagree": 0}, "mean_difference": 12.7, "mean_absolute_difference_as_percent_of_the_mean_size": 11.4, "mean_absolute_difference_in_changes_between_members_as_percent_of_their_mean_size": 7.3}}}, {"quantity": "the free energy of the whole reaction with the neutral reagent, between separate molecules with no explicit water at 25 °C, in kJ/mol", "methods_and_checks": ["Each cluster is a free molecule, whose name gives the bond that breaks after a dash, or as atoms 1 and 2 of its SMILES, and one step's rate isn't a film's etch rate. The functionals' values are def2-TZVPD single points by PySCF 2.15.1, in SMD water unless another continuum is named, on B3LYP-D4's structures, which a learned potential proposed, and with B3LYP-D4's vibrations. Any CCSD(T) is Psi4 1.11's DLPNO, with MP2's correction to the basis limit and ωB97M-V's solvation. The separate reactants are the cluster alone, and the etchant with its waters, each at 1 mol/L but for water, which is pure.", "Against eight measured equilibria, ωB97M-V's net reactions are 28 kJ/mol (109%) too favourable for the four in which HF replaces a borate's OH, and 6 (47%) off on average for the rest."], "members": [{"member": "Si(SiH₃)F₂–SiH₃", "ωB97M-V": -133.8, "PBE0-D3(BJ)": -112.8, "r²SCAN-D4": -127.5, "LC-ωPBE-D3(BJ)": -120.1, "CCSD(T)": -129.5, "ωB97M-V in C-PCM": -138.4}, {"member": "Si(GeH₃)F₂–GeH₃", "ωB97M-V": -113.8, "PBE0-D3(BJ)": -97.4, "r²SCAN-D4": -110.2, "LC-ωPBE-D3(BJ)": -105.5, "CCSD(T)": -110.0, "ωB97M-V in C-PCM": -119.4}, {"member": "Ge(SiH₃)F₂–SiH₃", "ωB97M-V": -40.2, "PBE0-D3(BJ)": -25.7, "r²SCAN-D4": -38.2, "LC-ωPBE-D3(BJ)": -32.5, "CCSD(T)": -36.2, "ωB97M-V in C-PCM": -41.7}, {"member": "Ge(GeH₃)F₂–GeH₃", "ωB97M-V": -24.4, "PBE0-D3(BJ)": -12.7, "r²SCAN-D4": -24.2, "LC-ωPBE-D3(BJ)": -21.0, "CCSD(T)": -20.1, "ωB97M-V in C-PCM": -26.5}], "agreement": {"margin": 4.0, "all methods": {"on_each_member's_sign": {"agree": 4, "disagree": 0}, "on_each_pair's_order": {"agree": 6, "disagree": 0}}, "PBE0-D3(BJ) against ωB97M-V": {"on_each_member's_sign": {"agree": 4, "disagree": 0}, "on_each_pair's_order": {"agree": 6, "disagree": 0}, "mean_difference": 15.9, "mean_absolute_difference_as_percent_of_the_mean_size": 20.4, "mean_absolute_difference_in_changes_between_members_as_percent_of_their_mean_size": 7.4}, "r²SCAN-D4 against ωB97M-V": {"on_each_member's_sign": {"agree": 4, "disagree": 0}, "on_each_pair's_order": {"agree": 6, "disagree": 0}, "mean_difference": 3.03, "mean_absolute_difference_as_percent_of_the_mean_size": 3.9, "mean_absolute_difference_in_changes_between_members_as_percent_of_their_mean_size": 5.0}, "LC-ωPBE-D3(BJ) against ωB97M-V": {"on_each_member's_sign": {"agree": 4, "disagree": 0}, "on_each_pair's_order": {"agree": 6, "disagree": 0}, "mean_difference": 8.28, "mean_absolute_difference_as_percent_of_the_mean_size": 10.6, "mean_absolute_difference_in_changes_between_members_as_percent_of_their_mean_size": 7.8}, "CCSD(T) against ωB97M-V": {"on_each_member's_sign": {"agree": 4, "disagree": 0}, "on_each_pair's_order": {"agree": 6, "disagree": 0}, "mean_difference": 4.1, "mean_absolute_difference_as_percent_of_the_mean_size": 5.3, "mean_absolute_difference_in_changes_between_members_as_percent_of_their_mean_size": 0.4}, "ωB97M-V in C-PCM against ωB97M-V": {"on_each_member's_sign": {"agree": 4, "disagree": 0}, "on_each_pair's_order": {"agree": 6, "disagree": 0}, "mean_difference": -3.45, "mean_absolute_difference_as_percent_of_the_mean_size": 4.4, "mean_absolute_difference_in_changes_between_members_as_percent_of_their_mean_size": 3.7}}}]}